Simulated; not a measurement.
{"formula": "Y3NiRh2", "space_group": "P-3m1", "property": "magnetic ground state among collinear orders", "method": {"name": "r²SCAN", "program": "dft", "known_error": "On metals of V to Ni other than oxides and halides in our tests, it told rightly whether a magnet has a net moment or is an antiferromagnet in 82 of 96, made strong magnets' net moments 14% too large on average, and gave moments to 13 of 22 that have no magnetic order. Its competing phases and elements may have used any of our builds. Put on one zero, their energies agreed within 0.13 meV per atom in nine of ten, but about one magnetic run in fifty ended in another state."}, "notes": ["The moments are spins alone, and a site's is that within a sphere whose radius is about 0.4 of its atom's shortest bond.", "A label such as Rh1 counts that element's sites, in the structure's order.", "Plain r²SCAN's moments in the antiferromagnetic metals that we tested were about right where the measured ones are large, but 1 to 2 μB too high where those are about 2 μB or less. Plain r²SCAN also gives moments, small or large, to many metals that have no magnetic order."], "caution": "Some of these results are doubtful; see the notes after them.", "values": {"magnetic_order": "antiferromagnetic", "kind_of_order_is_decided_in_this_method": false, "net_moment_μB_per_formula_unit": 0.0, "site_moments_μB": {"Ni": [0.21, -0.21], "Rh1": [0.09, -0.09], "Rh3": [0.03, -0.03]}, "list_of_orders": [{"order": "the ground state's order (spins opposed in all of the Ni–Ni pairs at 8.32 Å)", "energy_meV_per_magnetic_atom": -1.8}, {"order": "no moments", "energy_meV_per_magnetic_atom": 0}]}, "structure": {"cell": {"a": 4.815, "c": 11.786}, "sites": [["Y", "2c", 0, 0, 0.2485], ["Y", "2d", "1/3", "2/3", 0.0828], ["Y", "2d", "1/3", "2/3", 0.5844], ["Ni", "2d", "1/3", "2/3", 0.8325], ["Rh", "1a", 0, 0, 0], ["Rh", "1b", 0, 0, 0.5], ["Rh", "2d", "1/3", "2/3", 0.3321]], "relaxed_in": "r²SCAN", "starting_structure": "a calculated one from the Alexandria database"}, "ground_state": {"method": "r²SCAN", "program": "dft", "energy_above_hull_meV_per_atom": 25}, "notes_on_the_results": {"notes": ["By their coarse meshes of k-points, the list's energies can be several meV off.", "The magnetic order is undecided, since the lowest states are too close to rank with confidence. The values are for one of them. Spins are parallel out to 6.82 Å, and opposed in all of the Ni–Ni pairs at 8.32 Å and in none at 8.34 Å. The spins form (001) layers 4.0 to 7.8 Å apart, two up and two down. Only some starts reach its moments, and DFT often gives such a metal moments that the real one lacks, so this one's may not be real.", "This is the lowest state found from ten collinear starts. The list's distances and energies, per Ni, are from rougher runs with fewer k-points, on the structure relaxed from parallel spins. With the full k-points, and relaxed only where that promised a gain, this state lies 1.3 meV per Ni below the state without moments. Relaxing this order promised next to no gain, so its structure is the one to which the parallel start relaxed."]}}